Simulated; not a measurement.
{"formula": "CaWO4", "space_group": "I4_1/a", "property": "the electronic permittivity and Born charges in a chosen functional, on the same structure", "method": {"name": "the electrons' response, starting from the crystal as relaxed in r²SCAN", "program": "our DFT code", "settings": {"functional": "hse06"}, "run_in": "HSE06", "as_run": ["Our DFT code calculated the response to a field by perturbation theory in HSE06, on the structure from r²SCAN."], "by_quantity": ["birefringence: HSE06, on the structure from r²SCAN, of the electrons alone, at long wavelengths; in size", "electronic permittivity: HSE06, on the structure from r²SCAN", "refractive index: HSE06, on the structure from r²SCAN, of the electrons alone, at long wavelengths"], "in_general": "Perturbation theory in the chosen functional, with no U, gives the electrons' response to a uniform field, with local fields and exchange and correlation. The structure and magnetic order stay the ground state's, so a difference between functionals is the electrons' alone. Against about 20 crystals' measurements, the mean permittivity in PBEsol was typically 10% high, in r²SCAN 4% high and in HSE06 2% off, more at narrow gaps. Our DFT code, or in a repeat VASP, gives the permittivity and the Born charges, and our own scripts impose the crystal's symmetry and the charges' sum rule, and take square roots for the indices."}, "notes": ["Our DFT code calculated the response to a field by perturbation theory in HSE06, on the structure from r²SCAN."], "structure": {"origin_choice": 2, "cell": {"a": 5.241, "c": 11.345}, "sites": [["Ca", "4a", 0, 0.25, 0.125], ["W", "4b", 0, 0.25, 0.625], ["O", "16f", 0.1539, 0.0086, 0.7109]], "relaxed_in": "r²SCAN", "starting_structure": "a measured one from the Crystallography Open Database"}, "values": {"electronic_permittivity_in_HSE06": 3.45, "refractive_index_in_HSE06": 1.859, "birefringence_in_HSE06": 0.011}, "notes_on_the_results": {"notes": ["Electronic permittivity ε∞, with the ions held: 3.44 in the plane of a and b and 3.48 along c, with a mean of 3.45. Well below the gap and above the vibrations, the mean gives a refractive index of 1.859, and the birefringence is 0.011, with the higher index for a field along c.", "Born charges in e, as means over directions: Ca +2.80, W +4.73, O −1.88 (principal values −3.26, −1.26 and −1.12)."]}, "run_times": {"this_calculation": ["Our DFT code, HSE06 single point (12 atoms, 16 k-points): 11 s on 16 vCPUs (Intel Xeon).", "Our DFT code, HSE06 DFPT permittivity and Born charges with their ground state (12 atoms, 16 k-points): 2.4 min on 16 vCPUs (Intel Xeon).", "Together these used 42 vCPU-minutes."]}}